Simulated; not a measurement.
{"formula": "Ta2Ni3Ru3", "space_group": "Pmmm", "property": "relaxed structure and formation energy", "method": {"name": "r²SCAN", "program": "dft", "known_error": "On magnetic metals in our tests, it missed measured formation enthalpies by 0.08 eV per atom and volumes by 2% on average. Its competing phases and elements may have used any of our builds. Put on one zero, their energies agreed within 0.13 meV per atom in nine of ten, but about one magnetic run in fifty ended in another state."}, "notes": ["A learned potential took the relaxation's first steps, and DFT finished it. No distortion of lower symmetry was looked for, except any that an order of spins or orbitals brings, so the crystal may be unstable against one.", "The values with spin–orbit coupling rest on a further run, with no atom moved and the spins started along c. All the others leave it out.", "The hull is built from a list of measured and predicted phases of these elements, in the same method. Most of those were relaxed by a learned potential and then loosely by DFT, which in a few left the potential's cell as it was.", "In our tests the cohesive energies of 22 transition metals missed by 0.4 eV per atom on average, and a compound carries its elements' errors in proportion.", "The states at the Fermi level are averaged over about 0.1 eV.", "A label such as Ni1 counts that element's sites, in the structure's order.", "The formation energy is relative to bcc Ta, ferromagnetic fcc Ni and hcp Ru.", "Our list of phases has no other structure of this formula, so none was compared."], "caution": "Some of these results are doubtful; see the notes after them.", "structure": {"cell": {"a": 3.775, "b": 3.825, "c": 7.367}, "sites": [["Ta", "2q", 0, 0, 0.2469], ["Ni", "1e", 0, 0.5, 0], ["Ni", "2t", 0.5, 0.5, 0.2448], ["Ru", "1b", 0.5, 0, 0], ["Ru", "1d", 0.5, 0, 0.5], ["Ru", "1g", 0, 0.5, 0.5]], "relaxed_in": "r²SCAN", "before_relaxation": {"source": "a calculated one from the Alexandria database", "space_group": "Pmmm", "cell": {"a": 3.817, "b": 3.861, "c": 7.435}, "sites": [["Ta", "2q", 0, 0, 0.2473], ["Ni", "1e", 0, 0.5, 0], ["Ni", "2t", 0.5, 0.5, 0.2457], ["Ru", "1b", 0.5, 0, 0], ["Ru", "1d", 0.5, 0, 0.5], ["Ru", "1g", 0, 0.5, 0.5]]}}, "values": {"formation_energy_eV_per_atom": -0.298, "energy_above_hull_meV_per_atom": 10, "cohesive_energy_eV_per_atom": 6.39, "band_gap_eV": 0.0, "states_at_fermi_level_per_eV_per_atom": 0.68, "unenhanced_sommerfeld_coefficient_mJ_per_K2_per_mol_of_atoms": 1.6, "density_g_per_cm3": 13.13, "volume_Å3_per_atom": 13.3, "magnetic_order": "ferromagnetic", "kind_of_order_is_decided_in_this_method": false, "net_moment_μB_per_formula_unit": 0.42, "formation_energy_with_spin_orbit_eV_per_atom": -0.301, "band_gap_with_spin_orbit_eV": 0.0, "dimensions_of_bonding": 3, "is_polar": false, "nearest_neighbours_Å": {"Ni–Ni": 2.61, "Ta–Ru": 2.62, "Ni–Ru": 2.63}, "neighbours": {"Ta": "6 Ru (2 at 2.62, 2 at 2.65 and 2 at 2.67 Å) and 6 Ni (2 at 2.64 and 4 at 2.69 Å) [cuboctahedron]", "Ni1": "4 Ni at 2.61 Å, 4 Ta at 2.64 Å and 4 Ru at 2.69 Å [cuboctahedron]", "Ni2": "2 Ni at 2.61 Å, 6 Ru (2 at 2.63, 2 at 2.66 and 2 at 2.68 Å) and 4 Ta at 2.69 Å [cuboctahedron]", "Ru1": "4 Ta at 2.62 Å and 8 Ni (4 at 2.63 and 4 at 2.69 Å) [cuboctahedron]", "Ru2": "4 Ta at 2.65 Å, 4 Ni at 2.68 Å and 4 Ru at 2.69 Å [cuboctahedron]", "Ru3": "4 Ni at 2.66 Å, 4 Ta at 2.67 Å and 4 Ru at 2.69 Å [cuboctahedron]"}, "shortest_distances_of_other_pairs_Å": {"Ta–Ta": 3.64}, "lowest_mixture_of_other_formulas": [{"formula": "TaNi2Ru", "space_group": "P4/mmm", "share_of_atoms": 0.75, "formation_energy_eV_per_atom": -0.321, "structure_is_from": "Alexandria"}, {"formula": "Ta3Ru5", "space_group": "Pbam", "share_of_atoms": 0.167, "formation_energy_eV_per_atom": -0.401, "structure_is_by_analogy": true}, {"formula": "Ru", "share_of_atoms": 0.083}], "energy_above_that_mixture_meV_per_atom": 10}, "notes_on_the_results": {"notes": ["The relaxed crystal is itself among the listed phases, one from Alexandria.", "The magnetic order is undecided, since the lowest states are too close to rank with confidence. DFT often gives a metal weak moments that the real one lacks, so this one's may not be real.", "Its states at the Fermi level have no value with spin–orbit coupling, since the ground state and the further runs with it and without it don't all have the same net moment, which may or may not be the coupling's doing."]}, "run_times": {"relaxation_and_ground_state": ["The learned potential PET-OMat, first guess at the structure, which DFT may not use (8 atoms): 9 s on 4 vCPUs (Intel Xeon).", "r²SCAN single point, 15 runs: from 7 s (8 atoms, 90 k-points, spin-polarised) to 2.5 min (16 atoms, 160 k-points, spin-polarised, light settings) on 4 vCPUs, summing to 11 min.", "r²SCAN relaxation, 2 runs (8 atoms): 19 s (810 k-points, 4 steps) and 27 s (392 k-points, spin-polarised, 5 steps) on 4 vCPUs (AMD EPYC).", "r²SCAN relaxation (8 atoms, 810 k-points, spin-polarised, 4 steps): 4 s on one H100 GPU.", "r²SCAN single point (16 atoms, 160 k-points, spin-polarised, light settings): 24 s on 4 vCPUs (Intel Xeon 6975P-C).", "r²SCAN single point with band energies (8 atoms, 810 k-points, bands at 352 k-points, spin-polarised): 14 s on 16 vCPUs (AMD EPYC).", "r²SCAN single point with density of states (8 atoms, 160 k-points, 1,280-point k-mesh for the density of states, spin-polarised): 9 s on 16 vCPUs (AMD EPYC).", "r²SCAN+SOC single point with density of states (8 atoms, 160 k-points, 1,280-point k-mesh for the density of states): 17 s on one H100 GPU.", "Together these used 54 vCPU-minutes and 22 s of an H100."]}}